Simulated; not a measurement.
{"formula": "Ca3Ag2Zn2Sb4", "space_group": "P-3m1", "property": "optical response and colour of a metal", "method": {"name": "r²SCAN+rVV10", "program": "dft", "known_error": "In our tests on 21 metals, its reflectance near 633 nm missed the measured one by 4 percentage points in the median, but by 19 to 28 in copper, TiN and AuAl₂, and in an earlier test by 38 in VN."}, "notes": ["The spectrum is that of independent particles, without local fields or spin–orbit coupling. The free electrons' damping isn't calculated, but taken as 0.1 eV. The transitions between bands are smeared by 0.1 eV, and their lifetimes, which would smooth peaks and dips, are left out.", "A reflectance is a flat surface's at normal incidence, and the colour is that of its mirror reflection in daylight. They and ε are means over polarisations. The film is free-standing and has that mean ε, and the sunlight is AM1.5G. The sphere is far smaller than the wavelength, and a value for a range is a mean over photon energy."], "caution": "Some of these results are doubtful; see the notes after them.", "values": {"unscreened_plasma_energy_of_free_electrons_eV": null, "polarisation_of_plasmon_and_onset": "none, as they are those of the mean ε", "lowest_plasmon_eV": null, "interband_onset_eV": null, "reflectance_percent": {"450 nm": 53, "550 nm": 52, "633 nm": 45, "650 nm": 44}, "permittivity_at_633_nm": {"ε1": 24, "ε2": 6.1}, "interband_ε2": {"0.5 eV": 3.0, "0.75 eV": 1.1, "1 eV": 0.85, "1.25 eV": 0.52, "1.5 eV": 1.5, "2 eV": 7.0, "3 eV": 24, "5 eV": 8.2}, "colour_CIELAB": {"L*": 77, "a*": -5, "b*": -3, "C*": 6}, "sunlight_absorbed_by_an_opaque_piece_percent": 58, "daylight_through_a_10_nm_film_percent": 19, "width_of_hyperbolic_range_eV": 0.02, "absorption_of_a_small_sphere_in_water_um2_per_um3": {"400 to 700 nm": 6.9, "700 to 1350 nm": 0.5}, "mean_interband_ε2_from_800_to_2500_nm": 1.1}, "structure": {"cell": {"a": 4.604, "c": 15.233}, "sites": [["Ca", "1a", 0, 0, 0], ["Ca", "2c", 0, 0, 0.2659], ["Ag", "2d", "1/3", "2/3", 0.144], ["Zn", "2d", "1/3", "2/3", 0.5674], ["Sb", "2d", "1/3", "2/3", 0.3866], ["Sb", "2d", "1/3", "2/3", 0.8711]], "relaxed_in": "r²SCAN+rVV10", "starting_structure": "a calculated one, made by putting other elements into a structure from the Materials Project or the Crystallography Open Database and relaxing it with the learned potential PET-OMat"}, "ground_state": {"method": "r²SCAN+rVV10", "program": "dft", "energy_above_hull_meV_per_atom": 29, "magnetic_order": "none"}, "notes_on_the_results": {"notes": ["In this method it is a semimetal, whose few free carriers depend on how the Fermi level is smeared. Their plasma energy comes out about 1.3 eV (1.6 across c and 0.2 along c), which is too rough to count as a value, and the plasmon gets none either.", "Up to 8 eV, the mean ε₂ of the transitions between bands has a local peak of 28 at 2.4 eV. It is already over 1 at 0.3 eV, the lowest energy that is looked at, so no onset is given. But it falls under 1 higher up. Counting only energies below 5 eV, it stays there longest from 0.79 eV, and that stretch ends at 1.41 eV.", "At 633 nm, depending on the polarisation, it reflects 44% across c and 46% along c, a contrast of 2 points.", "The absorption of a small sphere of it in water has no strong, clear peak between 0.5 and 5 eV, but rises to 59 μm² per μm³ by 5 eV. The sphere's plasmon needs ε₁ near −3.5 and a small ε₂.", "From 4.76 eV to 5.25 eV, ε₁ is negative for one polarisation and positive for another, and that is the widest of several such stretches. But to count as hyperbolic it has to be larger in size than ε₂ in both, and no such range is 0.05 eV wide. Within that stretch it comes nearest at 4.96 eV, where ε is −3.9 + 9.0i across c and 1.0 + 6.9i along c."]}, "run_times": {"this_property": ["r²SCAN+rVV10 single point with independent-particle optics (11 atoms, 225 k-points, 169 bands, k·p interpolation between the k-points): 1.9 min on 4 vCPUs (AMD EPYC)."]}}